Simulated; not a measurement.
{"formula": "Cs5H3Br2", "space_group": "C2/m", "property": "Bader charges", "method": {"name": "r²SCAN+rVV10, with Bader's analysis of the density", "program": "our DFT code", "known_error": "In our tests on over 100 crystals, our DFT code's and VASP's mean charges of an element differed by 0.01 e in the median, and by about 0.3 e at most, in perchlorates, where our DFT code's match a calculation with all the electrons."}, "notes": ["A Bader charge is not an oxidation state: in a salt it's usually smaller, and in an alloy it also counts how the atoms share the space.", "Our own script averages the atoms' charges, and gives any maximum of the density on a bond between two like atoms of a non-metal or metalloid to those atoms.", "The remaining notes are on the crystal's structure and ground state.", "The gap in r²SCAN+rVV10 is typically 20 to 30% too narrow, by our tests."], "values": {"mean_charges_e": {"Cs": 0.79, "H": -0.76, "Br": -0.84}, "mean_basin_volumes_Å3": {"Cs": 41.5, "H": 21.0, "Br": 47.1}}, "structure": {"cell": {"a": 16.575, "b": 4.714, "c": 11.822, "beta": 125.26}, "sites": [["Cs", "2a", 0, 0, 0], ["Cs", "4i", 0.0827, 0, 0.4112], ["Cs", "4i", 0.304, 0, 0.1854], ["H", "2d", 0, 0.5, 0.5], ["H", "4i", 0.1153, 0, 0.8753], ["Br", "4i", 0.3289, 0, 0.7321]], "relaxed_in": "r²SCAN+rVV10", "starting_structure": "a calculated one from the Alexandria database"}, "ground_state": {"method": "r²SCAN+rVV10", "program": "our DFT code", "energy_above_hull_meV_per_atom": 34, "magnetic_order": "none"}, "notes_on_the_results": {"notes": ["The basins leave out 3% of the cell, where the density is under 0.001 electrons per bohr³."]}, "run_times": {"this_property": ["Our DFT code, r²SCAN+rVV10 single point with Bader charges (10 atoms, 108 k-points): 10 s on 16 vCPUs (Intel Xeon)."]}}